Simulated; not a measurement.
{"title": "SiH₂Cl₂(g) → SiH₂Cl* + Cl*, at the two atoms of one dimer (bare Si and bare Ge) on otherwise H-covered Si(001)-2×1", "sort": "dissociative adsorption", "process": "epitaxy on Si from the vapour, or its doping, pretreatment or contamination", "equation": "SiH₂Cl₂(g) → SiH₂Cl* + Cl*", "surface": "H-covered Si(001)-2×1: rows of dimers, eight to a cell. Each dangling bond bears H, except at the reacting site. The site is the two atoms of one dimer (Si and Ge), which are bare. What it costs to uncover a site isn't counted. In the equation, * marks a group on the surface.", "molecules": ["dichlorosilane"], "series": [{"series": "dissociative adsorption, as the site's atoms change (reaction: SiH₂Cl₂(g) → SiH₂Cl* + Cl*; crystal: Si; face: (001)-2×1; cover of the other sites: H; site: the two atoms of one dimer)", "what_changes": "the site's atoms", "here": "at the two atoms of one dimer (bare Si and bare Ge)"}, {"series": "dissociative adsorption, as the reaction changes (crystal: Si; face: (001)-2×1; cover of the other sites: H; at the two atoms of one dimer (bare Si and bare Ge))", "what_changes": "the reaction", "here": "SiH₂Cl₂(g) → SiH₂Cl* + Cl*"}, {"series": "dissociative adsorption, as the crystal changes (reaction: SiH₂Cl₂(g) → SiH₂Cl* + Cl*; face: (001)-2×1; cover of the other sites: H; strain: that of growth on Si; at the two atoms of one dimer (bare Si and bare Ge))", "what_changes": "the crystal", "here": "Si"}, {"series": "dissociative adsorption, as the face changes (reaction: SiH₂Cl₂(g) → SiH₂Cl* + Cl*; crystal: Si; cover of the other sites: H; site's atoms: Si and Ge)", "what_changes": "the face", "here": "(001)-2×1, at the two atoms of one dimer (bare Si and bare Ge)"}, {"series": "dissociative adsorption, as the site changes (reaction: SiH₂Cl₂(g) → SiH₂Cl* + Cl*; crystal: Si; face: (001)-2×1; cover of the other sites: H; site's atoms: Si and Ge)", "what_changes": "the site", "here": "at the two atoms of one dimer (bare Si and bare Ge)"}], "method": {"slab": "The slab has 7 atomic layers, and was built at the bulk's r²SCAN+rVV10 lattice constants. Its lowest two layers are held, as is the underside's ending of H. The top's reconstruction and cover were chosen, and weren't tested against others. For this record DFT relaxed all but the 64 held atoms of the slab's 158 (GeSi₁₁₁H₄₆), in a periodic cell of 15.37 by 15.37 Å at 90° (2.36 nm²) that is 27.5 Å high.", "dft": "Plane-wave PAW DFT in our DFT code, with a cutoff of 510 eV (around which the plane waves fade out), the single k-point (0.25, 0.25), Gaussian smearing of 0.02 eV and a dipole correction. Each gas is one molecule in a box, at the same cutoff. Structures were converged on r²SCAN+rVV10's own forces, to 0.03 eV/Å unless a doubt says otherwise, by our optimiser, in which a learned potential only chooses the next point. Each energy is then a single point with a search for lower electronic states, magnetic ones included. The values in HSE06-D3(BJ), rev-vdW-DF2, RPBE and ωB97M-V are such single points on r²SCAN+rVV10's structures, and not those methods' own minima or saddles. RPBE has no dispersion term, so can put a state that dispersion binds, as it does a large adsorbed molecule, far too high.", "search": "Paths were searched with the potential PET-MAD (PET-MAD-S 1.6, learned from r²SCAN without spin), with D3(BJ) added. From 2 choices of reacting atoms it relaxed 110 poses with the bonds half made, tried to climb from 17 of them to saddles, and drove the bonds from 10 other starts, and found 7 paths, repeats included. The choices were of these sorts: SiH₂Cl goes to the Si atom and Cl to the Ge atom; SiH₂Cl goes to the Ge atom and Cl to the Si atom. 3 of the lowest paths were then tried in DFT. The record gives one that runs downhill from the gas if there is one, and otherwise the lowest, preferring those without side reactions. Each saddle has a negative curvature in DFT, and was followed down on both sides. A lower path, or another reaction altogether, may exist. Any barrier between the gas and the path's start wasn't searched for in DFT.", "zero_point_terms": "They are harmonic, from the vibrations of 11 atoms at and around the reacting bonds, with all the others held. Each is for r²SCAN+rVV10's own states, and needn't suit a method whose value is between others.", "warnings": "The optimiser's points go through the program's interface for dynamics, which can warn of a trajectory's energy whenever the search jumps to an unrelated structure. A real change of electronic state at a given structure shows against its single point, and is then listed as a doubt."}, "known_errors": ["This sort of step missed our check against measurements. Against 3 measured activation energies of hydrides' and HCl's sticking on Si(001) and Ge(001), with zero-point terms added and the lowest of our mechanisms for each, r²SCAN+rVV10 was off by 0.33 eV on average (98% of their mean size), and too low in each. On the same structures the error was 0.26 eV (77%) in HSE06-D3(BJ), 0.21 eV (62%) in rev-vdW-DF2, 0.19 eV (57%) in RPBE. An apparent activation energy of sticking is only a rough measure of the saddle's energy from the gas.", "In 94 random steps of this kind, a second search with two to four times the tries found a path more than 0.1 eV lower, or one with no barrier, in 6, where barriers averaged 1.0 eV. Six slower ones hadn't ended, and neither search can find a mechanism that wasn't among its routes.", "On our structures, mostly of non-metals, VASP's single points repeated 133 of r²SCAN+rVV10's barriers to 0.008 eV on average (1% of their mean size), and 159 reaction energies to 0.012 eV (1%). A finer k-mesh moved such values by under 0.01 eV on average (under 1%), and by 0.17 eV at most.", "Energies are electronic ones, extrapolated to no smearing, with no zero-point, thermal or entropy terms and no spin–orbit coupling. They hold for this slab and coverage, and the slab's size wasn't varied for this case."], "reacting_bonds": {"site_and_mechanism": "SiH₂Cl goes to the Ge atom and Cl to the Si atom", "bonds_to_form": ["Si159–Ge12", "Cl160–Si11"], "bonds_to_break": ["Si159–Cl160"]}, "outcome": "One saddle was found on the path.", "values": [{"quantity": "barrier", "definition": "The energy of the saddle less that of the path's start.", "eV": {"r²SCAN+rVV10": 0.12, "HSE06-D3(BJ)": 0.12, "rev-vdW-DF2": 0.18, "RPBE": 0.17, "ωB97M-V": 0.21}, "agreement": "The slab's 4 methods with dispersion span 0.09 eV, or 75% of r²SCAN+rVV10's value.", "zero_point_term_to_add_eV": {"r²SCAN+rVV10": -0.01}}, {"quantity": "saddle's energy from the gas", "definition": "The energy of the saddle less that of the reactants apart. It's negative where the saddle lies below the gas's level.", "eV": {"r²SCAN+rVV10": -0.31, "HSE06-D3(BJ)": -0.44, "rev-vdW-DF2": -0.23, "RPBE": 0.3, "ωB97M-V": -0.36}, "agreement": "The slab's 4 methods with dispersion agree on the sign, and span 0.21 eV, or 68% of r²SCAN+rVV10's value. RPBE, without dispersion, has the opposite sign to r²SCAN+rVV10.", "zero_point_term_to_add_eV": {"r²SCAN+rVV10": 0.0}}, {"quantity": "reverse barrier", "definition": "The energy of the saddle less that of the path's end.", "eV": {"r²SCAN+rVV10": 1.79, "HSE06-D3(BJ)": 1.83, "rev-vdW-DF2": 1.65, "RPBE": 1.61, "ωB97M-V": 1.86}, "agreement": "The slab's 4 methods with dispersion span 0.21 eV, or 12% of r²SCAN+rVV10's value.", "zero_point_term_to_add_eV": {"r²SCAN+rVV10": -0.02}}, {"quantity": "largest rise", "definition": "Each method's own largest rise from one state to a later one, between the reactants and the products, among the states that it calculated. In r²SCAN+rVV10 it's from the path's start to the saddle.", "eV": {"r²SCAN+rVV10": 0.12, "HSE06-D3(BJ)": 0.12, "rev-vdW-DF2": 0.18, "RPBE": 0.3, "ωB97M-V": 0.21}, "agreement": "The slab's 4 methods with dispersion span 0.09 eV, or 75% of r²SCAN+rVV10's value.", "zero_point_term_to_add_eV": {"r²SCAN+rVV10": -0.01}}, {"quantity": "adsorption energy", "definition": "The energy of the path's start less that of the reactants apart. It's negative where the gas binds, before it reacts. Only places near the reacting sites were searched.", "eV": {"r²SCAN+rVV10": -0.43, "HSE06-D3(BJ)": -0.56, "rev-vdW-DF2": -0.42, "RPBE": 0.13, "ωB97M-V": -0.58}, "agreement": "The slab's 4 methods with dispersion agree on the sign, and span 0.16 eV, or 37% of r²SCAN+rVV10's value. RPBE, without dispersion, has the opposite sign to r²SCAN+rVV10.", "zero_point_term_to_add_eV": {"r²SCAN+rVV10": 0.01}}, {"quantity": "reaction energy", "definition": "The energy of the path's end less that of the reactants apart. It's negative where the step releases energy. The product is the minimum in which this path ends, and may not be the lowest.", "eV": {"r²SCAN+rVV10": -2.1, "HSE06-D3(BJ)": -2.27, "rev-vdW-DF2": -1.88, "RPBE": -1.31, "ωB97M-V": -2.22}, "agreement": "The slab's 4 methods with dispersion agree on the sign, and span 0.39 eV, or 19% of r²SCAN+rVV10's value. RPBE, without dispersion, has the same sign as r²SCAN+rVV10.", "zero_point_term_to_add_eV": {"r²SCAN+rVV10": 0.02}}, {"quantity": "reaction energy to the lowest product found", "definition": "The same equation's energy, to the lowest product of a separate search over sites and conformers, which a learned potential proposed and DFT relaxed. No path to that product was calculated. This case's series take this value. Its route or site, before it relaxed: SiH₂Cl goes to the Ge atom and Cl to the Si atom. In it Si11 is bonded to Cl160, Si23, Si27 and Ge12; Ge12 is bonded to Si159, Si28, Si24 and Si11; Si159 is bonded to H162, H163, Cl161 and Ge12; Cl160 is bonded to Si11.", "eV": {"r²SCAN+rVV10": -2.19, "HSE06-D3(BJ)": -2.37, "rev-vdW-DF2": -1.95, "RPBE": -1.28, "ωB97M-V": -2.34}, "agreement": "The slab's 4 methods with dispersion agree on the sign, and span 0.42 eV, or 19% of r²SCAN+rVV10's value. RPBE, without dispersion, has the same sign as r²SCAN+rVV10."}], "rate_constants": {"about": "log₁₀ of rates in s⁻¹ over one saddle at one site, by harmonic transition-state theory. Each takes its method's energies, and r²SCAN+rVV10's quantum vibrations of the atoms that the zero-point terms cover, with those under 50 cm⁻¹ raised to that. The spread is that of the methods with dispersion. It isn't the whole error, since tunnelling, other paths, anharmonic motion and the other atoms' entropy are left out. None is given where a barrier is too low for the theory, or from a molecule that the method binds by under 3kT. They haven't been checked against measurements, and aren't rates of growth or etching.", "tables": [{"of": "From the gas over the saddle. It's for a free site and an ideal gas at 1 Torr, and holds while adsorbed molecules mostly desorb again. None is given where they would mostly fill the site.", "rates": [{"celsius": 400, "log10_per_second": {"r²SCAN+rVV10": 2.8, "HSE06-D3(BJ)": 3.7, "rev-vdW-DF2": 2.2, "RPBE": -1.8, "ωB97M-V": 3.2}, "spread_in_decades": 1.5}, {"celsius": 600, "log10_per_second": {"r²SCAN+rVV10": 2.5, "HSE06-D3(BJ)": 3.2, "rev-vdW-DF2": 2.0, "RPBE": -1.1, "ωB97M-V": 2.7}, "spread_in_decades": 1.2}, {"celsius": 800, "log10_per_second": {"r²SCAN+rVV10": 2.3, "HSE06-D3(BJ)": 2.9, "rev-vdW-DF2": 1.9, "RPBE": -0.6, "ωB97M-V": 2.5}, "spread_in_decades": 1.0}, {"celsius": 1000, "log10_per_second": {"r²SCAN+rVV10": 2.2, "HSE06-D3(BJ)": 2.7, "rev-vdW-DF2": 1.9, "RPBE": -0.2, "ωB97M-V": 2.4}, "spread_in_decades": 0.8}]}, {"of": "From the path's start over the saddle. The molecule can desorb instead, so this doesn't rank gases by how readily they react.", "rates": [{"celsius": 400, "log10_per_second": {"r²SCAN+rVV10": 10.9, "HSE06-D3(BJ)": 10.9, "rev-vdW-DF2": 10.5, "RPBE": null, "ωB97M-V": 10.2}, "spread_in_decades": 0.7}, {"celsius": 600, "log10_per_second": {"r²SCAN+rVV10": 11.1, "HSE06-D3(BJ)": 11.1, "rev-vdW-DF2": 10.8, "RPBE": null, "ωB97M-V": 10.6}, "spread_in_decades": 0.5}, {"celsius": 800, "log10_per_second": {"r²SCAN+rVV10": 11.2, "HSE06-D3(BJ)": 11.2, "rev-vdW-DF2": 10.9, "RPBE": null, "ωB97M-V": 10.8}, "spread_in_decades": 0.4}, {"celsius": 1000, "log10_per_second": {"r²SCAN+rVV10": 11.3, "HSE06-D3(BJ)": 11.3, "rev-vdW-DF2": 11.1, "RPBE": null, "ωB97M-V": 11.0}, "spread_in_decades": 0.3}]}, {"of": "Backwards from the path's end over the saddle.", "rates": [{"celsius": 400, "log10_per_second": {"r²SCAN+rVV10": -1.0, "HSE06-D3(BJ)": -1.3, "rev-vdW-DF2": 0.1, "RPBE": 0.3, "ωB97M-V": -1.5}, "spread_in_decades": 1.6}, {"celsius": 600, "log10_per_second": {"r²SCAN+rVV10": 2.1, "HSE06-D3(BJ)": 1.8, "rev-vdW-DF2": 2.9, "RPBE": 3.1, "ωB97M-V": 1.7}, "spread_in_decades": 1.2}, {"celsius": 800, "log10_per_second": {"r²SCAN+rVV10": 4.0, "HSE06-D3(BJ)": 3.8, "rev-vdW-DF2": 4.7, "RPBE": 4.8, "ωB97M-V": 3.7}, "spread_in_decades": 1.0}, {"celsius": 1000, "log10_per_second": {"r²SCAN+rVV10": 5.3, "HSE06-D3(BJ)": 5.1, "rev-vdW-DF2": 5.9, "RPBE": 6.0, "ωB97M-V": 5.0}, "spread_in_decades": 0.9}]}]}, "notes": ["HSE06-D3(BJ)'s values are less sure, since the program warned of the surface before the step (dispersion reference change)."], "states": {"about": "All of these are r²SCAN+rVV10's, unless a key names another method. An atom's number is its place in the cell, and a bonded neighbour is any atom within about 1.3 times the sum of the covalent radii, which at a saddle can be a mere contact. Energies count from the surface before the step, with any arriving gas far away. An imaginary wavenumber is from DFT's curvature along a direction that the optimiser's model gave, so its size is a lower limit. Stiff vibrations are the harmonic ones above 1300 cm⁻¹, of the atoms around the reacting bonds alone. Bader's charges are left out where their basins were doubtful, and on a slab with covalent bonds between like atoms, where their signs can mislead. Löwdin's are on another scale, and are too positive by the electrons that their orbitals miss, as their mean shows. A slab's gap and edges are those of the whole thin slab at its k-points, surface states and underside included, so they aren't the material's own. Those points omit Γ, so they can overstate even the slab's gap, and serve only to compare states. Where a molecule has no bound empty level, its LUMO is a state of its box. The dipole is the whole cell's, and is positive where its positive end is on top.", "in_order": [{"state": "the surface before the step", "is": "a minimum", "bonded_neighbours_Å": {"Si11": "Si23 2.33, Si27 2.33, Ge12 2.40", "Ge12": "Si11 2.40, Si24 2.46, Si28 2.46"}, "loewdin_charges_e": {"Si11": 0.26, "Ge12": -0.19, "mean of all atoms": 0.04}, "gap_eV": {"r²SCAN+rVV10": 1.22, "HSE06-D3(BJ)": 1.63}, "band_edges_from_the_vacuum_eV": {"r²SCAN+rVV10": {"highest_filled": -5.27, "lowest_empty": -4.05}, "HSE06-D3(BJ)": {"highest_filled": -5.46, "lowest_empty": -3.83}}, "dipole_e_Å": 0.15}, {"state": "the arriving gas", "is": "a molecule of SiH₂Cl₂", "lengths_Å": {"Si159–Cl160": 2.04}, "stiff_vibrations_per_cm": [2268, 2280], "bonded_neighbours_Å": {"Si159": "H162 1.47, H163 1.47, Cl160 2.04, Cl161 2.04", "Cl160": "Si159 2.04"}, "loewdin_charges_e": {"Si159": 0.97, "Cl160": -0.24, "mean of all atoms": 0.07}, "homo_lumo_gap_eV": {"r²SCAN+rVV10": 7.38, "HSE06-D3(BJ)": 8.03}}, {"state": "the path's start", "is": "a minimum", "energy_eV": -0.43, "lengths_Å": {"Si159–Ge12": 3.59, "Cl160–Si11": 2.63, "Si159–Cl160": 2.1}, "stiff_vibrations_per_cm": [2287, 2321], "bonded_neighbours_Å": {"Si11": "Si23 2.34, Si27 2.34, Ge12 2.45, Cl160 2.63", "Ge12": "Si11 2.45, Si28 2.45, Si24 2.46", "Si159": "H163 1.47, H162 1.47, Cl161 2.04, Cl160 2.10", "Cl160": "Si159 2.10, Si11 2.63"}, "loewdin_charges_e": {"Si11": 0.27, "Ge12": -0.27, "Si159": 0.94, "Cl160": -0.13, "mean of all atoms": 0.04}, "gap_eV": {"r²SCAN+rVV10": 1.61, "HSE06-D3(BJ)": 2.03}, "dipole_e_Å": 0.41}, {"state": "the saddle", "is": "a saddle", "energy_eV": -0.31, "lengths_Å": {"Si159–Ge12": 2.87, "Cl160–Si11": 2.34, "Si159–Cl160": 2.21}, "angles_deg": {"Cl160–Si159–Ge12": 83, "Si159–Cl160–Si11": 102}, "imaginary_wavenumber_per_cm": 61, "stiff_vibrations_per_cm": [2244, 2299], "bonded_neighbours_Å": {"Si11": "Si27 2.33, Si23 2.33, Cl160 2.34, Ge12 2.42", "Ge12": "Si11 2.42, Si28 2.42, Si24 2.42, Si159 2.87", "Si159": "H163 1.47, H162 1.47, Cl161 2.10, Cl160 2.21, Ge12 2.87", "Cl160": "Si159 2.21, Si11 2.34"}, "loewdin_charges_e": {"Si11": 0.29, "Ge12": -0.25, "Si159": 0.84, "Cl160": -0.07, "mean of all atoms": 0.04}, "gap_eV": {"r²SCAN+rVV10": 1.82, "HSE06-D3(BJ)": 2.25}, "dipole_e_Å": 0.03}, {"state": "the path's end", "is": "a minimum", "energy_eV": -2.1, "lengths_Å": {"Si159–Ge12": 2.38, "Cl160–Si11": 2.08, "Si159–Cl160": 4.51}, "stiff_vibrations_per_cm": [2199, 2212], "bonded_neighbours_Å": {"Si11": "Cl160 2.08, Si27 2.35, Si23 2.35, Ge12 2.46", "Ge12": "Si159 2.38, Si28 2.40, Si24 2.40, Si11 2.46", "Si159": "H162 1.48, H163 1.48, Cl161 2.06, Ge12 2.38", "Cl160": "Si11 2.08"}, "loewdin_charges_e": {"Si11": 0.41, "Ge12": -0.14, "Si159": 0.67, "Cl160": -0.23, "mean of all atoms": 0.04}, "gap_eV": {"r²SCAN+rVV10": 1.97, "HSE06-D3(BJ)": 2.42}, "dipole_e_Å": -0.05}]}, "structures": {"about": "Positions in Å of the reacting groups and the atoms that hold them, with the vacuum along +z. The slab is periodic in its plane, so two bonded atoms may be printed a cell apart. The minima and saddles are r²SCAN+rVV10's.", "the path's start": "Si11 8.67 7.69 14.68; Ge12 11.03 7.69 15.36; Si23 7.79 5.74 13.74; Si24 11.42 5.83 13.81; Si27 7.79 9.64 13.75; Si28 11.42 9.55 13.81; Si159 8.99 6.85 18.19; Cl160 7.45 7.66 17.01; Cl161 8.06 6.09 19.84; H162 9.60 5.76 17.42; H163 9.87 7.95 18.58", "the saddle": "Si11 8.58 7.69 14.73; Ge12 10.94 7.69 15.23; Si23 7.78 5.72 13.75; Si24 11.43 5.79 13.79; Si27 7.78 9.65 13.75; Si28 11.43 9.58 13.79; Si159 10.05 7.64 17.95; Cl160 8.05 7.69 17.00; Cl161 9.20 7.60 19.87; H162 10.68 6.32 17.90; H163 10.71 8.95 17.97", "the path's end": "Si11 8.37 7.69 14.96; Ge12 10.83 7.69 15.04; Si23 7.80 5.75 13.75; Si24 11.42 5.75 13.75; Si27 7.80 9.62 13.75; Si28 11.42 9.63 13.75; Si159 11.98 7.69 17.13; Cl160 7.47 7.69 16.84; Cl161 10.71 7.71 18.75; H162 12.82 6.47 17.22; H163 12.85 8.89 17.21"}, "run_times": ["relaxations with the learned potential PET-MAD and D3(BJ) (158 atoms): 25 s on 8 vCPUs (Intel Xeon).", "r²SCAN+rVV10 relaxation in our DFT code, with the learned potential PET-MAD choosing the steps, 9 runs (158 to 163 atoms): 40 to 107 s each on 16 vCPUs (AMD EPYC, Intel Xeon).", "r²SCAN+rVV10 single point in our DFT code, with a search for lower electronic states, 12 runs (158 to 163 atoms): 86 to 284 s each on 16 vCPUs (AMD EPYC, AMD EPYC 9755).", "search for the step's paths with the learned potential PET-MAD and D3(BJ) (163 atoms): 1,645 s on 16 vCPUs (AMD EPYC).", "r²SCAN+rVV10 relaxation of a molecule in our DFT code, with the learned potential PET-MAD choosing the steps (5 atoms): 17 s on 8 vCPUs (AMD EPYC).", "r²SCAN+rVV10 single point of a molecule in our DFT code, with a search for lower electronic states (5 atoms): 21 s on 8 vCPUs (AMD EPYC).", "r²SCAN+rVV10 search for saddles and their ends in our DFT code, with the learned potential PET-MAD choosing the steps (163 atoms): 983 s on 16 vCPUs (AMD EPYC).", "search for the lowest product with the learned potential PET-MAD and D3(BJ) (163 atoms): 411 s on 16 vCPUs (Intel Xeon).", "rev-vdW-DF2 single point in our DFT code, with a search for lower electronic states, 2 runs (158 to 163 atoms): 63 to 184 s each on 16 vCPUs (AMD EPYC, AMD EPYC 9755).", "RPBE single point in our DFT code, with a search for lower electronic states, 2 runs (158 to 163 atoms): 65 to 123 s each on 16 vCPUs (AMD EPYC, AMD EPYC 9755).", "HSE06-D3(BJ) single point in our DFT code, with a search for lower electronic states (163 atoms): 25 s on one H100.", "ωB97M-V single point in our DFT code, with a search for lower electronic states (163 atoms): 78 s on one H100.", "rev-vdW-DF2 single point of a molecule in our DFT code, with a search for lower electronic states (5 atoms): 11 s on 8 vCPUs (AMD EPYC).", "RPBE single point of a molecule in our DFT code, with a search for lower electronic states (5 atoms): 7 s on 8 vCPUs (AMD EPYC).", "HSE06-D3(BJ) single point of a molecule in our DFT code, with a search for lower electronic states (5 atoms): 16 s on 8 vCPUs (AMD EPYC).", "ωB97M-V single point of a molecule in our DFT code, with a search for lower electronic states (5 atoms): 42 s on 8 vCPUs (AMD EPYC).", "HSE06-D3(BJ) single point in our DFT code, with a search for lower electronic states (158 atoms): 22 s on one H200.", "ωB97M-V single point in our DFT code, with a search for lower electronic states (158 atoms): 79 s on one H200.", "rev-vdW-DF2 single points on 3 structures in our DFT code, with a search for lower electronic states (163 atoms): 224 s on 16 vCPUs (AMD EPYC).", "RPBE single points on 3 structures in our DFT code, with a search for lower electronic states (163 atoms): 199 s on 16 vCPUs (AMD EPYC).", "HSE06-D3(BJ) single points on 3 structures in our DFT code, with a search for lower electronic states (163 atoms): 75 s on one H200.", "ωB97M-V single points on 3 structures in our DFT code, with a search for lower electronic states (163 atoms): 217 s on one H200.", "r²SCAN+rVV10 force constants by finite differences in our DFT code, 4 runs (158 to 163 atoms): 364 to 964 s each on 16 vCPUs (AMD EPYC).", "r²SCAN+rVV10 force constants by finite differences in our DFT code (5 atoms): 58 s on 8 vCPUs (AMD EPYC)."]}